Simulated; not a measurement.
{"formula": "Ti2NbC2", "space_group": "C2/c", "property": "surface energy and work function", "of": {"face": "(1 3 1)", "termination": "Ti2NbC2, with Ti2NbC2 at 2.19 Å beneath it as cut"}, "method": {"name": "r²SCAN on a slab", "program": "dft", "known_error": "In our r²SCAN tests, work functions were 0.2 eV too low on average and up to 0.7 (37 faces of 16 crystals), and five elements' mean surface energies within 21% of measurement; compounds' are untested."}, "notes": ["The surface stress is rough: in our test on one face of a metal, it went from 0.8 to 1.9 N/m with the mesh and the thickness.", "The cut breaks 24.5 Ti–Nb (2.96 to 3.36 Å), 15.7 Ti–Ti (2.93 to 3.17 Å), 10.5 Ti–C (2.11 to 2.19 Å), 3.5 Nb–C (2.12 Å) and 1.7 Nb–Nb (2.97 Å) bonds per nm², for the two new faces together.", "The slab is bare and stoichiometric. A learned potential (PET-OMat) chose its cut and starting positions, from which r²SCAN relaxed it. A reconstruction may have been missed, and no other thickness was tried."], "values": {"surface_energy_J_per_m2": 2.05, "work_function_eV": 3.89, "tensile_surface_stress_averaged_over_directions_N_per_m": 3.4, "outer_atoms_move_out_from_slab_middle_A": {"Ti": {"least": -0.17, "greatest": 0.01}, "Nb": {"least": -0.14, "greatest": 0.0}, "C": 0.12}}, "structure": {"cell": {"a": 5.342, "b": 9.266, "c": 5.353, "beta": 108.85}, "sites": [["Ti", "4e", 0, 0.0681, 0.25], ["Ti", "4e", 0, 0.7514, 0.25], ["Nb", "4e", 0, 0.4311, 0.25], ["C", "8f", 0.2462, 0.0863, 0.0016]], "relaxed_in": "r²SCAN", "starting_structure": "a calculated one from the Alexandria database", "slab": {"atoms": 50, "thickness_A": 11.0, "surface_cell": {"a": 6.93, "b": 8.7, "gamma": 71.6}}}, "ground_state": {"method": "r²SCAN", "program": "dft", "energy_above_hull_meV_per_atom": 62, "magnetic_order": "none"}, "run_times": {"this_property": ["The learned potential PET-OMat, first guess at the structure, which DFT may not use (10 atoms): 9 s on 4 vCPUs (Intel Xeon).", "The learned potential PET-OMat, screening and relaxations of candidate slabs, 3 runs (at most 112 atoms): from 32 s (1 face) to 3.1 min (17 faces) on 16 vCPUs, summing to 5.0 min.", "r²SCAN relaxation in a fixed cell (50 atoms, 24 k-points, cell with vacuum, 6 steps): 64 s on 16 vCPUs (Intel Xeon).", "r²SCAN single point (50 atoms, 54 k-points, cell with vacuum): 4 s on one H100 GPU.", "r²SCAN single point, 2 runs (10 atoms): 42 s (1,620 k-points) and 2.7 min (1,680 k-points) on 4 vCPUs (Intel Xeon).", "r²SCAN relaxation in a fixed cell, 2 runs (cell with vacuum, 6 steps): 64 s (50 atoms, 30 k-points) and 71 s (70 atoms, 20 k-points) on 16 vCPUs (AMD EPYC).", "r²SCAN single point, 3 runs: from 50 s (10 atoms, 1,764 k-points) to 76 s (70 atoms, 42 k-points, cell with vacuum) on 16 vCPUs (AMD EPYC), summing to 3.1 min.", "Together these used 3.3 vCPU-hours and 4 s of an H100.", "These runs were for 3 cuts of its faces together."]}}